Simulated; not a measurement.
{"formula": "Be", "space_group": "P6_3/mmc", "property": "the optical frequencies, with the atoms that move in each", "method": {"name": "lattice dynamics at Γ, starting from the crystal as relaxed in PBEsol", "program": "our DFT code", "run_in": "PBEsol", "as_run": ["Our DFT code calculated the vibrations at Γ by perturbation theory in PBEsol, for the relaxed crystal."], "in_general": "The harmonic frequencies at the zone centre of the primitive cell are calculated in the ground state's own method and magnetic order, for a metal or an insulator. They leave out the longitudinal shift, anharmonicity and the rest of the zone, so they can't show that a crystal is stable. Against 15 or more crystals' measurements, r²SCAN's and HSE06's highest frequency was typically 2 or 3% off, more if soft. Our DFT code gives the force constants, or VASP the forces on displaced atoms, from which our own scripts take them. The scripts impose the crystal's symmetry and the acoustic sum rule, and find the modes."}, "notes": ["Our DFT code calculated the vibrations at Γ by perturbation theory in PBEsol, for the relaxed crystal."], "structure": {"cell": {"a": 2.254, "c": 3.56}, "sites": [["Be", "2c", "1/3", "2/3", 0.25]], "relaxed_in": "PBEsol", "starting_structure": "a measured one from the Crystallography Open Database"}, "values": {"lowest_optical_vibration_at_Γ_in_cm⁻¹": 471, "highest_vibration_at_Γ_without_the_longitudinal_shift_in_cm⁻¹": 698}, "notes_on_the_results": {"notes": ["Optical vibrations at Γ in cm⁻¹: 471 (×2), 698.", "The root mean square of all the frequencies at Γ, with the three acoustic ones as zero, is 394 cm⁻¹."]}, "run_times": {"this_calculation": ["Our DFT code, PBEsol DFPT Γ-point phonons with their ground state (2 atoms, 15,138 k-points): 5 s on 16 vCPUs (AMD EPYC)."]}}